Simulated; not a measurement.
{"material": "amorphous Si₆₄B₃₆ at 2.424 g/cm³", "nominal_atomic_percent": {"B": 36.0, "Si": 64.0}, "how_its_cells_were_made": "Learned potentials (NEPs) cooled 6 melts of about 100 atoms (starting temperature 2300 to 2800 K) at 4.9 to 24 K/ps, at the stated density. Of several coolings of each, the amorphous one of lowest energy was annealed by the learned potential PET-MAD. The amorphous ones were 6 from NEP89. VASP, in r²SCAN+rVV10 without spin, then relaxed each glass's atoms at 0 K. Springs hindered gas molecules from forming while it was hot. The density is an input. So fast a quench leaves far more dangling bonds than a real film has, and the composition may really crystallise or unmix.", "cell": "Number 6 of 6. One cell's values scatter about the glass's.", "atoms_in_the_cell": {"B": 36, "Si": 64}, "structure": {"method": "A learned potential's quench, last relaxed in r²SCAN+rVV10 by our DFT code.", "cubic_cell_side_angstrom": 11.442, "positions_angstrom": {"B": [[11.03, 9.67, 2.27], [4.41, 2.4, 8.6], [5.53, 10.58, 4.17], [3.2, 1.84, 0.57], [5.12, 3.4, 7.17], [8.06, 8.75, 3.99], [0.29, 10.42, 3.71], [6.68, 7.57, 3.9], [10.64, 11.33, 3.0], [4.81, 11.07, 9.89], [1.93, 0.99, 1.25], [5.14, 4.43, 4.11], [2.28, 9.5, 0.26], [5.26, 0.81, 8.71], [2.02, 1.05, 10.92], [7.52, 1.64, 0.88], [5.23, 7.78, 3.18], [0.27, 1.06, 2.08], [7.6, 7.67, 5.3], [6.15, 2.35, 6.17], [4.47, 9.43, 3.4], [5.41, 3.79, 8.82], [1.14, 9.48, 4.78], [4.67, 1.68, 7.0], [7.39, 10.42, 4.26], [6.19, 2.32, 11.39], [5.89, 2.27, 9.64], [3.96, 8.04, 4.35], [9.19, 9.57, 8.75], [7.92, 9.39, 5.59], [3.56, 0.7, 1.85], [10.55, 11.25, 1.31], [6.36, 10.3, 5.7], [0.58, 2.58, 2.94], [0.48, 0.52, 0.4], [1.27, 9.37, 2.92]], "Si": [[2.18, 4.66, 10.01], [4.48, 5.0, 10.12], [9.05, 11.29, 9.7], [10.72, 4.23, 8.43], [6.44, 9.37, 2.74], [10.67, 8.67, 9.84], [6.84, 5.32, 3.78], [1.7, 4.29, 2.5], [7.37, 8.64, 8.71], [1.6, 2.64, 4.95], [4.66, 0.86, 3.56], [11.2, 8.52, 5.92], [8.48, 5.86, 5.41], [2.07, 7.89, 3.9], [10.97, 1.24, 10.14], [4.57, 3.42, 0.57], [6.07, 2.66, 4.18], [9.67, 6.71, 10.68], [4.39, 4.81, 5.92], [2.23, 9.85, 8.18], [4.04, 4.55, 2.53], [5.72, 9.33, 10.24], [0.39, 0.99, 6.35], [10.7, 2.76, 4.89], [3.0, 10.12, 2.06], [8.85, 0.36, 3.81], [0.49, 2.21, 8.25], [10.15, 3.47, 2.57], [10.08, 3.34, 10.56], [2.02, 4.78, 5.97], [1.07, 5.84, 4.14], [4.32, 6.78, 1.76], [5.99, 6.27, 0.14], [4.13, 7.43, 10.12], [1.3, 5.52, 0.54], [8.52, 7.45, 1.1], [10.43, 6.74, 4.53], [7.52, 6.59, 9.78], [6.3, 8.49, 6.63], [4.92, 0.76, 0.14], [7.42, 1.21, 8.82], [7.24, 4.4, 9.1], [10.49, 5.02, 0.67], [8.01, 2.27, 2.76], [8.02, 2.29, 6.89], [1.98, 10.73, 6.06], [2.57, 7.55, 0.45], [8.62, 11.4, 0.51], [7.82, 3.55, 11.36], [7.57, 5.3, 1.55], [3.17, 7.76, 8.0], [9.69, 8.27, 2.91], [8.74, 4.45, 7.26], [3.37, 1.09, 5.53], [0.65, 7.96, 8.05], [2.85, 10.74, 10.24], [0.3, 9.77, 0.3], [9.48, 9.86, 6.77], [2.49, 2.41, 9.43], [6.25, 0.41, 6.86], [7.25, 9.43, 0.61], [1.19, 5.62, 8.1], [9.53, 0.76, 5.99], [4.41, 7.17, 6.11]]}}, "density": {"method": "It's an input.", "g_per_cm3": 2.42}, "pressure": {"method": "The static pressure at that density, in r²SCAN+rVV10 by our DFT code.", "known_error": "It was within 1.5 GPa of VASP's in 19 films. It depends on the quench, and isn't a prediction of a deposited film's stress.", "gpa": 0.6}, "thermal_conductivity": {"method": "Calculated by the harmonic theory of Allen and Feldman, in r²SCAN+rVV10 without spin, by our plane-wave PAW DFT code. That relaxed the cell's atoms again at its volume, to 0.003 eV/Å, and found its force constants by perturbation theory, at 500 eV and the k-point (¼, ¼, ¼). They were interpolated to 4×4×4 wavevectors. The long-ranged forces of the Born charges are left out in this cell, where the filled and empty levels at that k-point, which may be a defect's, lie within 0.5 eV, and the levels there are smeared by 0.05 eV. A mode's diffusivity sums its couplings to the others by the heat flux, and we gave that sum's delta function a Gaussian's standard deviation of 1.3 meV, which is four spacings of the lower half of the modes. The modes have Bose–Einstein statistics, and the structure is frozen at every temperature. Anharmonicity, the long free paths of sound waves, any electrons' heat and a film's interfaces are left out.", "known_error": "It failed its check, and can read far too low. For 17 films of silicon nitride, silicon and carbon at room temperature, it gave a median 0.7 of the measured value, and 0.4 to 1.0 for eight in ten. It told them apart no better than one constant does. Hydrogenated silicon came out at a third of the measured value, and a bulk diamond-like carbon at under a tenth. Three carbon films read 0.8 to 1.5 at room temperature, and 0.4 to 0.9 at 100 K.", "cautions": ["Some of these results are doubtful; see the notes after them."], "at_300_k_w_per_m_k": 0.758, "along_x_y_and_z_at_300_k_w_per_m_k": [0.748, 0.72, 0.805], "by_temperature_w_per_m_k": {"100 K": 0.422, "150 K": 0.575, "200 K": 0.667, "250 K": 0.722, "300 K": 0.758, "400 K": 0.798, "500 K": 0.819, "600 K": 0.83}, "notes_on_the_results": {"cautions": ["In this cell, halving or doubling the Gaussian changes the value at 100 K by 14%."]}}, "run_times": ["r²SCAN+rVV10 relaxation, perturbation theory and Allen–Feldman sums in our DFT code (100 atoms): 544 s on 16 vCPUs (AMD EPYC)."]}